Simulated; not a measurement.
{"step": "HCO* → CO* + H*", "face": "Al₃Ta(110)", "about": "Part of a network of reactions for the thermal atomic layer deposition of Al3Ta on itself. The slab was cut from the crystal at rev-vdW-DF2's lattice (a = 3.846, c = 8.550 Å), and is 8.1 Å thick, with its lowest 57% of atoms held and Al outermost. In rev-vdW-DF2 it had the lowest surface energy of 23 endings of 9 low-index faces that aren't polar, each in its smallest cell, at chemical potentials midway between those of the film's equilibria with its two neighbouring solids. In rev-vdW-DF2's tests of this slab with Cl, CO and an adatom, a finer k-mesh than the energies' moved an energy of adsorption by up to 0.01 eV (0.7%), a wider cell (where the site was the same) by 0.01 eV (0.6%), and more held layers by 0.04 eV (2.3%), where the percentages are of those energies' mean size.", "method": "Plane-wave PAW DFT in our DFT code. rev-vdW-DF2 made the structures and vibrations, from starts that learned potentials proposed, and r²SCAN+rVV10, optB88-vdW and RPBE are single points on those structures. optB88-vdW is close kin to rev-vdW-DF2, so their agreement shows little, and RPBE has no dispersion, so it binds large fragments too weakly. A star marks what is adsorbed. Each fragment is alone in its cell on a clean face, where a film that grows is crowded and rough. Energies are electronic, with no zero-point energy unless they say so. The slab is Al66Ta18, with its lowest 48 atoms held, in a cell of 1.40 nm² by 25 Å, with a dipole correction. Its k-mesh is 2×2 shifted for structures and 3×3 for energies, which are extrapolated from a Gaussian smearing of 0.2 eV. Each energy had a search for lower electronic states. rev-vdW-DF2's also tested for a magnet, and the other methods have spin only where it found one. Wavenumbers are with the slab held still, so by the reduced mass the stretch of a bond to one of its atoms is too low, by up to about half where that atom is much the lighter. Reactants and products are each at their lowest found, and apart, from runs that aren't among those timed here. Atoms count as bonded within 1.22 times the sum of their covalent radii plus 0.1 Å, and hollows of different stacking aren't told apart.", "search": "The learned potential PET-MAD began 18 scans and 40 guesses with the bonds half made, and refined the lowest, which it also tried at 24 other places. Another learned potential climbed from 32 copies of the lowest tops. DFT tried 3 of the lowest paths, and a lower one may exist. Moves between sites and conformers are taken to be faster than the step. One calculator jumped between all these structures, which is the likely cause of any warning on its trajectory's energy.", "known_errors": ["Against 15 barriers of small molecules on Ru, Rh, Ir and NiAl, derived from measurements (three are those of functionals that match molecular beams, one of them RPBE), the mean absolute error was 0.41 eV (46% of the mean size) in rev-vdW-DF2, 0.50 (55%) in r²SCAN+rVV10, 0.35 (39%) in optB88-vdW and 0.16 (18%) in RPBE. On average rev-vdW-DF2 put the 7 from the gas 0.56 eV (77%) too low, the 5 splittings on the surface 0.29 eV (31%) too low and the 3 recombinations 0.28 eV (22%) too high. In rev-vdW-DF2, 29 differences between them of over 0.2 eV (0.87 on average) were 58% off, and 86% had the right sign. So rev-vdW-DF2 missed our pass mark (0.2 eV and 25%, with differences under 50% off and 85% right in sign). RPBE met it. Trends between faces are barely tested. No measured case had a halogen, a precursor or a large ligand, or was on Mo or a silicide.", "A random 162 steps were searched again on PET-MAD alone, about three times as hard and from another seed. In rev-vdW-DF2 its top was over 0.1 eV lower (about 14% of a typical barrier) in 24, and that much higher in 11. Only 10 of the lower ones were converged saddles that lead to the products, and those were at most 0.5 eV lower.", "As a test of the program alone, VASP made r²SCAN+rVV10 single points on the same structures for 1099 steps of smaller fragments without spin. Its barriers differed from our DFT code's by a mean 0.004 eV (0.6% of their mean size), and by at most 0.03."], "outcome": "The top is a saddle that was converged on DFT's forces, with a negative curvature along its mode. DFT relaxations from its two sides gave the structures before and after it. Those could stop at 0.05 eV/Å, so either may be a shelf and no true minimum.", "top_above_the_reactants_eV": {"r²SCAN+rVV10": 1.14, "optB88-vdW": 1.11, "RPBE": 1.0}, "reaction_energy_eV": {"rev-vdW-DF2": 0.34, "r²SCAN+rVV10": 0.43, "optB88-vdW": 0.37, "RPBE": 0.12, "range": "0.31 eV, 98% of their mean size (0.09 eV without RPBE)", "signs": "agree"}, "rates": {"about": "By transition-state theory, at kT/h over the highest in free energy of the top and the two sides, with no tunnelling, diffusion or count of equivalent paths. Where two fragments meet, a constant is per site, and is to be multiplied by both coverages. The adsorbate's atoms vibrate harmonically on a rigid slab, with imaginary modes and those under 50 cm⁻¹ raised to that, which understates the entropy of what is loosely bound.", "°C": [200, 300, 400], "forward": {"rev-vdW-DF2_zero_point_change_to_the_top_eV": -0.14, "rev-vdW-DF2_prefactor_over_the_top_at_300_°C_per_s": "1.8e+13", "log10_rate_constant_per_s": {"rev-vdW-DF2": [3.4, 5.1, 6.4], "r²SCAN+rVV10": [2.4, 4.4, 5.8], "optB88-vdW": [2.8, 4.7, 6.0], "RPBE": [4.0, 5.7, 6.8], "range": [1.6, 1.3, 1.0], "range_without_RPBE": [1.0, 0.7, 0.6]}}, "backward": {"rev-vdW-DF2_zero_point_change_to_the_top_eV": -0.03, "rev-vdW-DF2_prefactor_over_the_top_at_300_°C_per_s": "1.8e+12", "log10_rate_constant_per_s": {"rev-vdW-DF2": [4.8, 6.1, 7.1], "r²SCAN+rVV10": [4.8, 6.2, 7.1], "optB88-vdW": [4.6, 6.0, 6.9], "RPBE": [3.1, 4.7, 5.8], "range": [1.7, 1.5, 1.3], "range_without_RPBE": [0.2, 0.2, 0.2]}}}, "in_rev-vdW-DF2": {"apart": {"HCO*": "C to 1 Al and 1 Ta; O to 2 Al", "CO*": "C to 1 Ta", "H*": "H to 2 Al"}, "along_the_path": {"before": {"eV_against_the_top_on_the_structures_mesh": -0.92, "parting_C1–H2_Å": 1.11, "bonded": "C to 2 Al and 1 Ta; O to 1 Al"}, "top": {"eV_against_the_top_on_the_structures_mesh": 0.0, "parting_C1–H2_Å": 1.61, "bonded": "C to 3 Al and 1 Ta; H to 1 Al; O to 1 Al"}, "after": {"eV_against_the_top_on_the_structures_mesh": -0.87, "parting_C1–H2_Å": 2.93, "bonded": "C to 3 Al and 1 Ta; H to 2 Al; O to 1 Al"}}, "at_the_top": {"bonds_to_the_slab_Å": {"C1–Ta(s)": [2.11], "C1–Al(s)": [2.3, 2.31, 2.5], "H2–Al(s)": [1.68], "O3–Al(s)": [1.93]}, "own_bonds_Å": {"C1–O3": 1.29}, "bader_charge_e": -1.96, "bader_charges_e": {"C1": -0.21, "H2": -0.46, "O3": -1.29}, "work_function_eV": {"clean": 4.01, "with_it": 4.22}, "d_band_centre_of_the_bonded_atoms_when_clean_eV": 0.47, "largest_move_of_a_slab_atom_Å": 0.2, "wavenumbers_cm-1": "904i 116 283 359 398 554 633 1241 1625", "structure_Å": "C1 0.00 0.00 0.63; H2 -0.20 -1.30 1.55; O3 -0.47 0.84 1.49; Ta(s) 1.01 -0.02 -1.22; Al(s) -1.72 -0.01 -1.18; Al(s) -0.28 2.23 0.16; Al(s) -0.27 -2.24 0.17"}}, "run_times": ["a search for a fragment's poses with the learned potential PET-MAD (87 atoms): 228 s on 16 vCPUs (Intel Xeon).", "a search for a step's saddles with the learned potential PET-MAD (87 atoms): 1,040 s on 16 vCPUs (Intel Xeon).", "rev-vdW-DF2 search for a saddle and its ends in our DFT code, with the learned potential PET-MAD choosing the steps, 2 runs (87 atoms): 349 to 966 s each on 16 vCPUs (AMD EPYC).", "rev-vdW-DF2 relaxation of a slab in our DFT code (84 atoms): 35 s on 16 vCPUs (AMD EPYC).", "rev-vdW-DF2 single point on a slab in our DFT code, with a search for lower electronic states, 3 runs (84 to 87 atoms): 18 to 245 s each on 16 vCPUs (AMD EPYC).", "r²SCAN+rVV10 single point on a slab in our DFT code, with a search for lower electronic states, 2 runs (84 to 87 atoms): 126 to 151 s each on 16 vCPUs (AMD EPYC).", "optB88-vdW single point on a slab in our DFT code, with a search for lower electronic states, 2 runs (84 to 87 atoms): 29 to 242 s each on 16 vCPUs (AMD EPYC, Intel Xeon).", "RPBE single point on a slab in our DFT code, with a search for lower electronic states, 2 runs (84 to 87 atoms): 28 to 64 s each on 16 vCPUs (AMD EPYC, Intel Xeon).", "searches for saddles and their ends with a learned potential, and not DFT (87 atoms): 27 s on one shared H100.", "rev-vdW-DF2 force constants of an adsorbate by finite differences in our DFT code (87 atoms): 1,260 s on 16 vCPUs (Intel Xeon)."]}